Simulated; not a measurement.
{"molecule": "Si(OMe)3(StBu)", "what": "The cross section and rate for the ionisation of (tert-butanethiolato)trimethoxysilane by electrons, with its polarisability, in the gas", "formula": "C7H18O3SSi", "ligands": {"OMe": "methoxo", "StBu": "tert-butanethiolato"}, "about": "Each species is calculated as one molecule in vacuum, in its lowest form found. Molecules are chosen to fill series, and some have never been made.", "series": ["The ions of Si(StBu)X3, in the gas", "The ions of Si(OMe)3X, in the gas"], "method": {"structure": "The lowest form found of the neutral, a singlet, from starts that the learned potential OrbMol-v2 proposed. It was relaxed in ωB97X-D3(BJ), in PySCF.", "cross_section": "The binary-encounter-Bethe (BEB) model of Kim and Rudd (Phys. Rev. A 50, 3954), a formula with no fitted constant, on the binding and kinetic energies of Hartree–Fock orbitals from PySCF 2.15.1. Those are in def2-TZVP. The level with the largest share (96%) of the orbital that ωB97X-D3(BJ)'s ion lacks is moved to ωB97M-V's vertical ionisation energy, as is any that lies above that, and the others keep Hartree–Fock's energies, which are often too deep. The rates depend strongly on those levels, so they're rougher than the peak. It's the total over all the ions that a collision gives, but leaves out excitation followed by autoionisation. Orbitals of like energies are listed together. Atoms beyond Ne have that basis uncontracted, and SBKJC core potentials, after Huo and Kim (Chem. Phys. Lett. 319, 576). Ionisation from those cores is left out.", "on_G₀W₀'s_levels": "The same sum, on ωB97X-D3(BJ)'s orbitals in that basis, with their binding energies from PySCF's G₀W₀ (density-fitted, by analytic continuation), and with no level moved. Each estimates a band of the photoelectron spectrum, without spin–orbit coupling, though beyond about 20 eV a real band often breaks up into satellites. Levels that DFT puts deeper than 40 eV only keep DFT's energies, and are marked so. A level's make-up is Löwdin's, in the free atoms' orbitals.", "dipole_and_polarisability": "ωB97M-V without its VV10 term, in PySCF, with all electrons in x2c-TZVPPall and diffuse functions. The polarisability is the electronic part alone, from the dipole in small static fields."}, "checks_against_measurements": ["On 13 measured peak cross sections of main-group molecules (etchants, CO2 and halides of Si, Ga, Ge and Sn), BEB on Hartree–Fock's levels is off by a mean of 1.54 Å² (20.6%), and it misses the limits that were set beforehand (20% in values, 50% in their differences, and 85% of those with the right sign). Its mean signed error is -9.8%, and its largest is 3.71 Å². Its differences between related molecules are 38% off, and 10 of the 11 that are clearly not zero have the right sign. On those 13, BEB on G₀W₀'s levels is off by 22.7%, and misses the limits too. On 7 more (alcohols, oxides of nitrogen and C2H2), which are too few to judge, the two are off by 12.5% and 20.6%, or 16.1% and 19.5% with a rough value for SiMe4.", "The rates, and the cross sections away from the peak, aren't checked.", "On 240 measured photoelectron bands up to 20 eV, of 50 small closed-shell molecules with no metal (matched in order), G₀W₀ is off by a mean of 0.24 eV (1.6%) and at most 1.0 eV, which passes the limit of 3% that was set beforehand. On 58 measured first bands of closed shells, many with heavy atoms, G₀W₀ is off by a mean of 0.15 eV (1.3%) and at most 0.5 eV, which passes the limit of 3% that was set beforehand. Radicals' aren't checked.", "On 16 measured polarisabilities (of hydrides, halides, three metallocenes and OsO4), ωB97M-V is off by a mean of 0.31 Å³ (3.6%), which passes the limit of 6% that was set beforehand, as do its trends. It had no case like this one, so this counts as unchecked."], "vertical_ionisation_energy_eV": {"ωB97M-V": 8.82, "PBE0-D3(BJ)": 8.65, "r²SCAN-D4": 8.54, "B2GP-PLYP-D3(BJ)": 8.76}, "Hartree–Fock_orbitals_[binding_eV,kinetic_eV,electrons]": [[9.6, 22.3, 2, "moved to the ionisation energy"], [11.0, 28.4, 2], [11.8, 37.8, 2], [12.3, 52.1, 4], [12.8, 48.8, 2], [13.0, 34.1, 2], [13.0, 37.7, 2], [13.1, 46.2, 2], [13.4, 40.3, 2], [13.8, 38.0, 2], [14.0, 29.1, 2], [14.8, 26.5, 4], [16.2, 35.1, 4], [16.3, 42.1, 2], [16.4, 27.2, 2], [16.5, 30.1, 2], [16.9, 33.1, 2], [17.1, 38.1, 4], [17.4, 35.2, 2], [18.1, 41.5, 4], [19.4, 39.5, 2], [20.2, 35.0, 2], [25.1, 36.6, 8], [25.5, 34.3, 2], [25.8, 30.4, 2], [30.2, 31.5, 2], [36.5, 70.7, 4], [37.4, 65.3, 2], [306.1, 436.0, 14], [559.1, 794.3, 6]], "BEB_cross_section_Å²": {"10 eV": 0.261, "12 eV": 0.821, "15 eV": 3.01, "20 eV": 8.74, "30 eV": 18.1, "50 eV": 26.5, "70 eV": 28.6, "100 eV": 28.2, "200 eV": 22.7, "500 eV": 13.5, "1000 eV": 8.21}, "its_peak": {"eV": 78, "Å²": 28.7}, "BEB_rate_coefficient_for_Maxwellian_electrons_m³_per_s": {"kT = 2 eV": {"value": 5.6e-16, "with_the_methods'_highest_and_lowest_ionisation_energies": [5.6e-16, 6.3e-16]}, "kT = 3 eV": {"value": 4.6e-15, "with_the_methods'_highest_and_lowest_ionisation_energies": [4.6e-15, 4.9e-15]}, "kT = 5 eV": {"value": 3.2e-14, "with_the_methods'_highest_and_lowest_ionisation_energies": [3.2e-14, 3.3e-14]}, "kT = 10 eV": {"value": 1.8e-13, "with_the_methods'_highest_and_lowest_ionisation_energies": [1.8e-13, 1.8e-13]}}, "on_G₀W₀'s_levels": {"G₀W₀_levels_[binding_eV,kinetic_eV,electrons,make-up]": [[9.0, 23.8, 2, "85% S 3p"], [10.3, 37.0, 2, "48% S 3p, 27% O 2p"], [10.9, 55.4, 4, "69% O 2p"], [11.1, 39.8, 2, "29% O 2p, 25% S 3p"], [11.5, 52.4, 2, "60% O 2p"], [11.8, 49.5, 2, "52% O 2p"], [12.1, 35.3, 2, "65% C 2p, 24% H 1s"], [12.1, 40.6, 4, "44% C 2p, 26% O 2p"], [12.7, 34.3, 2, "33% C 2p, 24% H 1s"], [13.1, 29.5, 2, "56% C 2p, 41% H 1s"], [13.9, 27.0, 4, "58% C 2p, 34% H 1s"], [15.1, 36.9, 6, "49% C 2p, 23% O 2p"], [15.2, 27.7, 2, "65% C 2p, 26% H 1s"], [15.4, 32.2, 4, "50% C 2p, 22% H 1s"], [15.7, 34.6, 4, "45% C 2p, 29% O 2p"], [15.9, 32.1, 2, "43% C 2p, 23% O 2p"], [16.5, 41.4, 4, "45% O 2p, 30% C 2p"], [17.6, 39.2, 2, "29% C 2p, 29% O 2p"], [18.2, 35.7, 2, "26% C 2p, 20% H 1s"], [22.3, 35.1, 6, "41% C 2s, 29% H 1s"], [22.3, 43.0, 4, "38% C 2s, 30% H 1s"], [22.4, 27.0, 2, "27% S 3s, 22% C 2s"], [25.8, 31.5, 2, "58% C 2s"], [30.9, 71.0, 4, "66% O 2s"], [31.7, 64.7, 2, "63% O 2s"], [280.1, 435.5, 14, "99% C 1s", "DFT's"], [522.8, 793.8, 6, "100% O 1s", "DFT's"]], "BEB_cross_section_Å²": {"10 eV": 0.195, "12 eV": 1.09, "15 eV": 4.2, "20 eV": 11.3, "30 eV": 21.9, "50 eV": 30.8, "70 eV": 32.8, "100 eV": 32.0, "200 eV": 25.5, "500 eV": 15.0, "1000 eV": 9.11}, "its_peak": {"eV": 76, "Å²": 32.8}, "BEB_rate_coefficient_for_Maxwellian_electrons_m³_per_s": {"kT = 2 eV": 7.2e-16, "kT = 3 eV": 6e-15, "kT = 5 eV": 4.1e-14, "kT = 10 eV": 2.2e-13}, "agreement": "Its first level, at 9.03 eV, is 2% above ωB97M-V's vertical ionisation energy. Its peak is 14% above that on Hartree–Fock's levels, and its rate at kT = 3 eV is 31% above theirs."}, "in_ωB97M-V": {"dipole_moment_D": 0.78, "mean_polarisability_Å³": 21.2}, "atoms_in_ωB97X-D3(BJ)_Å": "Si 0.000 0.000 0.000; C -0.402 -2.509 -0.829; O -0.056 -1.615 0.217; H -1.453 -2.373 -1.131; H 0.242 -2.353 -1.712; H -0.264 -3.538 -0.465; C -0.194 0.223 2.654; O 0.406 0.653 1.439; H 0.035 -0.836 2.854; H -1.290 0.346 2.622; H 0.207 0.840 3.472; C -1.841 1.806 -0.755; O -1.485 0.453 -0.512; H -1.285 2.215 -1.615; H -1.635 2.437 0.126; H -2.918 1.845 -0.975; C 3.324 1.628 0.160; C 3.030 0.452 -0.775; C 3.972 0.485 -1.984; C 3.172 -0.880 -0.036; S 1.338 0.644 -1.493; H 3.235 2.585 -0.377; H 4.353 1.544 0.550; H 2.626 1.639 1.007; H 3.852 1.419 -2.554; H 5.018 0.424 -1.640; H 3.778 -0.360 -2.661; H 2.539 -0.914 0.863; H 2.896 -1.725 -0.684; H 4.219 -1.012 0.282", "run_times": ["ωB97X-D3(BJ) relaxations of a neutral species, with its vibrations, and its single points in four functionals and with spin–orbit coupling, and its ions at that structure, its Hartree–Fock orbitals and its dipole in small fields, in PySCF (30 atoms): 1,893 s on 16 vCPUs (Intel Xeon).", "ωB97X-D3(BJ) single points of a neutral and its cation, with the neutral's Hartree–Fock orbitals and G0W0 levels, in PySCF (30 atoms): 568 s on 16 vCPUs (AMD EPYC)."]}